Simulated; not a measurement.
{"formula": "Ca3In8", "space_group": "C2/m", "property": "relaxed structure and formation energy", "method": {"name": "r²SCAN", "program": "dft", "known_error": "On alloys and other crystals with few anions or none in our tests, it missed measured formation enthalpies by 0.05 eV per atom and volumes by 1.5% on average. Its competing phases and elements may have used any of our builds. Put on one zero, their energies agreed within 0.13 meV per atom in nine of ten, but about one magnetic run in fifty ended in another state."}, "notes": ["DFT took every step of the relaxation. No distortion of lower symmetry was looked for, except any that an order of spins or orbitals brings, so the crystal may be unstable against one.", "The hull is built from a list of measured and predicted phases of these elements, in the same method. Most of those were relaxed by a learned potential and then loosely by DFT, which in a few left the potential's cell as it was.", "The states at the Fermi level are averaged over about 0.1 eV.", "A label such as Ca1 counts that element's sites, in the structure's order.", "The crystal's structure is within 0.1 Å of space group Immm.", "The formation energy is relative to fcc Ca and tetragonal In."], "caution": "Some of these results are doubtful; see the notes after them.", "values": {"formation_energy_eV_per_atom": -0.381, "energy_above_hull_meV_per_atom": 105, "cohesive_energy_eV_per_atom": 2.69, "band_gap_eV": 0.0, "states_at_fermi_level_per_eV_per_atom": 0.44, "unenhanced_sommerfeld_coefficient_mJ_per_K2_per_mol_of_atoms": 1.04, "density_g_per_cm3": 5.76, "volume_Å3_per_atom": 27.2, "magnetic_order": "none", "dimensions_of_bonding": 3, "is_polar": false, "nearest_neighbours_Å": {"In–In": 2.85, "Ca–In": 3.34}, "neighbours": {"Ca1": "12 In (4 at 3.34, 4 at 3.54 and 4 at 3.55 Å) and 2 Ca at 3.81 Å", "Ca2": "12 In at 3.36 to 3.56 Å and 2 Ca at 3.81 Å", "In1": "8 In at 2.98 to 3.36 Å and 2 Ca at 3.43 Å", "In2": "5 In (1 at 2.85, 2 at 2.98 and 2 at 3.00 Å) and 4 Ca (2 at 3.53 and 2 at 3.54 Å)", "In3": "3 In (1 at 2.85, 1 at 2.94 and 1 at 2.95 Å) and 6 Ca (2 at 3.34, 2 at 3.55 and 2 at 3.56 Å)", "In4": "3 In (1 at 2.86, 1 at 2.94 and 1 at 2.95 Å) and 6 Ca (2 at 3.36, 2 at 3.54 and 2 at 3.55 Å)"}, "lowest_mixture_of_other_formulas": [{"formula": "CaIn2", "space_group": "P6_3/mmc", "share_of_atoms": 0.818, "formation_energy_eV_per_atom": -0.594, "structure_is_from": "the Materials Project"}, {"formula": "In", "share_of_atoms": 0.182}], "energy_above_that_mixture_meV_per_atom": 105, "lower_form_from_a_second_start": {"space_group": "P-1", "cell": {"a": 4.39, "b": 4.88, "c": 14.814, "alpha": 81.8, "beta": 82.24, "gamma": 89.82}, "sites": [["Ca", "1a", 0, 0, 0], ["Ca", "2i", 0.1431, 0.6142, 0.7116], ["In", "2i", 0.2621, 0.2842, 0.4906], ["In", "2i", 0.2948, 0.8493, 0.3753], ["In", "2i", 0.3796, 0.4591, 0.0952], ["In", "2i", 0.4809, 0.9202, 0.185]]}}, "structure": {"cell": {"a": 30.307, "b": 3.808, "c": 5.263, "beta": 99.85}, "sites": [["Ca", "2a", 0, 0, 0], ["Ca", "4i", 0.1405, 0, 0.6412], ["In", "4i", 0.2641, 0, 0.2637], ["In", "4i", 0.3126, 0, 0.8114], ["In", "4i", 0.408, 0, 0.908], ["In", "4i", 0.4522, 0, 0.4518]], "relaxed_in": "r²SCAN", "before_relaxation": {"source": "a calculated one from the Alexandria database", "space_group": "P-1", "cell": {"a": 3.619, "b": 5.319, "c": 15.95, "alpha": 81.94, "beta": 83.78, "gamma": 89.86}, "sites": [["Ca", "1a", 0, 0, 0], ["Ca", "2i", 0.1392, 0.6454, 0.7213], ["In", "2i", 0.2683, 0.2653, 0.4672], ["In", "2i", 0.3079, 0.8074, 0.3707], ["In", "2i", 0.4243, 0.4492, 0.0934], ["In", "2i", 0.4346, 0.9059, 0.1839]]}}, "notes_on_the_results": {"notes": ["The crystal's relaxation began in space group P-1 with 11 atoms in the primitive cell, and ended within 0.03 Å of the higher symmetry of space group C2/m.", "Started from a learned potential's guess instead, DFT relaxes the crystal into another form, with space group P-1 and 28.29 Å³ per atom, which is 14 meV per atom lower, and which the energy above the hull doesn't count.", "Neighbours in that form: Ca1 has 12 In at 3.30 to 3.78 Å. Ca2 has 13 In at 3.37 to 3.85 Å. In1 has 8 In at 2.90 to 3.57 Å and 3 Ca (1 at 3.66, 1 at 3.68 and 1 at 3.82 Å). In2 has 5 In at 2.80 to 3.02 Å and 4 Ca (1 at 3.45, 1 at 3.46 and 2 at 3.58 Å). In3 has 3 In (2 at 2.84 and 1 at 2.85 Å) and 6 Ca at 3.36 to 3.78 Å. In4 has 3 In (1 at 2.80 and 2 at 2.84 Å) and 6 Ca at 3.30 to 3.85 Å.", "The other values and the later notes are of the crystal, and not of that form.", "Another structure of this formula, one built by analogy with a form of Ca₃Ga₈, in space group Immm too, lies 4 meV per atom below the crystal, which counts as a tie, and its volume is about 4% larger.", "No lower state came from starting with parallel or opposed spins."]}, "run_times": {"relaxation_and_ground_state": ["The learned potential PET-MAD, first guess at the structure, which DFT may not use (11 atoms): 14 s on 4 vCPUs (AMD EPYC).", "r²SCAN single point, 2 runs (11 atoms, spin-polarised): 28 s (40 k-points) and 31 s (36 k-points) on 4 vCPUs (AMD EPYC).", "r²SCAN single point, 21 runs (light settings): from 5 s (11 atoms, 112 k-points) to 28 s (22 atoms, 64 k-points, spin-polarised) on 16 vCPUs, summing to 4.8 min.", "r²SCAN relaxation, 5 runs (11 atoms): from 15 s (60 k-points, 4 steps) to 1.7 min (330 k-points, 15 steps) on 16 vCPUs, summing to 3.8 min.", "r²SCAN single point with band energies (11 atoms, 192 k-points, bands at 424 k-points): 22 s on 16 vCPUs (AMD EPYC).", "Together these used 2.5 vCPU-hours."]}}